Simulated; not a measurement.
{"formula": "Cr2AlB2", "space_group": "P4/mbm", "property": "magnetic ordering temperature, exchange couplings and magnons", "method": {"name": "r²SCAN linear response, with a classical Monte Carlo", "program": "The DFT code and UppASD 6.0.2"}, "notes": ["The spins are turned slightly, with all the electrons free to relax, and the energy is mapped on E = −Σ J e·e over pairs of unit vectors, so a positive J favours parallel spins.", "The Curie–Weiss temperature is much rougher than an ordering temperature, and can have the wrong sign where couplings compete.", "A coupling's neighbours are the number of such pairs that an atom of its first site has, on average."], "caution": "Some of these results are doubtful; see the notes after them.", "values": {"neel_temperature_K": 50, "mean_field_temperature_K": 71, "curie_weiss_temperature_K": -46, "model_keeps_the_order": true, "magnon_bandwidth_meV": 146, "mean_spins_with_what_they_induce_μB": {"Cr": 0.47}, "chief_couplings": [{"pair": "Cr–Cr", "distance_Å": 2.7, "neighbours": 1, "spins": "parallel", "J_meV": -1.79}, {"pair": "Cr–Cr", "distance_Å": 2.92, "neighbours": 4, "spins": "opposed", "J_meV": -3.03}, {"pair": "Cr–Cr", "distance_Å": 2.92, "neighbours": 2, "spins": "parallel", "J_meV": -0.7}, {"pair": "Cr–Cr", "distance_Å": 3.99, "neighbours": 2, "spins": "parallel", "J_meV": 3.4}, {"pair": "Cr–Cr", "distance_Å": 4.13, "neighbours": 2, "spins": "parallel", "J_meV": 0.95}, {"pair": "Cr–Cr", "distance_Å": 4.13, "neighbours": 8, "spins": "opposed", "J_meV": 0.06}, {"pair": "Cr–Cr", "distance_Å": 5.17, "neighbours": 1, "spins": "parallel", "J_meV": 1.69}, {"pair": "Cr–Cr", "distance_Å": 5.86, "neighbours": 2, "spins": "parallel", "J_meV": -2.28}, {"pair": "Cr–Cr", "distance_Å": 6.54, "neighbours": 8, "spins": "opposed", "J_meV": -0.55}]}, "structure": {"cell": {"a": 5.568, "c": 2.928}, "sites": [["Cr", "4g", 0.1717, 0.6717, 0], ["Al", "2b", 0, 0, 0.5], ["B", "4h", 0.3869, 0.8869, 0.5]], "relaxed_in": "r²SCAN", "starting_structure": "a calculated one from the Alexandria database"}, "ground_state": {"method": "r²SCAN", "program": "dft", "energy_above_hull_meV_per_atom": null, "magnetic_order": "antiferromagnetic"}, "notes_on_the_results": {"notes": ["The state that began with all its spins parallel has moments of quite other sizes, and lies 4.0 meV per spin above this order in r²SCAN, which is far less than in the model. So its spins don't follow the model, and none of these values can be relied on.", "In this calculation it is a metal.", "All of one atom's couplings add up to: Cr +18.4 meV. In such a sum each counts as positive where it favours this order. The model fades them out between 12 and 24 Å, and each sum is of the faded ones, though the chief couplings are given whole. In the model, parallel spins lie 15 meV per spin above this order, with the structure held.", "In the model this order is stable against every small turn, so no spiral, canting or other order lies lower.", "Moments this small change their size as they turn, which the model leaves out, so the temperatures may be wrong by a factor of two or more. Couplings that oppose this order cancel 60% of those that favour it. The Monte Carlo's figure is sensitive to errors in that share.", "The magnons are from linear spin-wave theory without anisotropy, and long waves travel at 29 km/s in the fastest direction and 21 in the slowest. But the long waves depend too much on distant couplings for that to be given as a value. The higher magnons would be broadened by the electrons' spin flips. The model holds these small moments at a fixed size, so its magnons may be far off.", "The response is on a k-mesh of 1,000 points, with a smearing of 0.1 eV.", "A metal's distant couplings converge slowly. In our test on 142 metals of up to 16 atoms, by the force theorem, a k-mesh 1.5 times as fine, with the couplings faded out by 36 Å, changed the mean-field temperature by a median 1%. It changed those stiffnesses and magnon speeds that we would give as values by a median 3%, and one in ten by over 14%, and it reversed the order's stability against small turns in 9 of the metals.", "The remaining notes are on the crystal's structure and ground state.", "The energy above the hull isn't given, since it didn't pass our checks.", "DFT often gives a metal weak moments that the real one lacks, so this one's may not be real."]}, "run_times": {"this_property": ["r²SCAN single point (10 atoms, 160 k-points, spin-polarised, light settings): 9 s on 4 vCPUs (Intel Xeon).", "r²SCAN single point with exchange couplings (10 atoms, 1,000 k-points, spin-polarised): 30 min on 8 vCPUs (Intel Xeon).", "UppASD, classical Heisenberg Monte Carlo temperature scan with the model's ground state and spin waves (4 spins and 5,136 couplings per cell, supercells of some thousands of spins): 10 min on 4 vCPUs (AMD EPYC).", "Together these used 4.8 vCPU-hours."]}}